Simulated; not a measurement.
{"formula": "CaH2P2O7", "space_group": "C2/c", "property": "point defect", "of": {"defect": "F on O's site", "site": ["O", "8f", 0.0918, 0.24, 0.6049]}, "method": {"name": "r²SCAN supercell at one k-point, searched from several starting structures in PBEsol, corrected for its size, and set against HSE06's band edges", "program": "VASP 6.6.1, with our DFT code for the band edges and the permittivity, and pydefect 0.10.1 for the correction"}, "notes": ["The remaining notes are on the crystal's structure and ground state.", "The gap in r²SCAN is typically 20 to 30% too narrow, by our tests."], "caution": "Some of these results are doubtful; see the notes after them.", "structure": {"cell": {"a": 7.355, "b": 8.094, "c": 9.81, "beta": 100.97}, "sites": [["Ca", "4a", 0, 0, 0], ["H", "8f", 0.2138, 0.293, 0.1509], ["P", "8f", 0.1643, 0.3849, 0.6907], ["O", "4e", 0, 0.5252, 0.25], ["O", "8f", 0.0918, 0.24, 0.6049], ["O", "8f", 0.1949, 0.1728, 0.174], ["O", "8f", 0.2433, 0.0206, 0.8755]], "relaxed_in": "r²SCAN", "starting_structure": "a calculated one from the Materials Project"}, "values": {"host_band_gap_eV": 7.7, "stable_charges": [1, -1], "transition_levels": [{"charges": "+1/-1", "above_valence_band_eV": 4.79, "below_conduction_band_eV": 2.91}], "formation_energy_with_fermi_level_at_valence_band_top_eV": {"+1": -2.52, "0": 2.91, "-1": 7.06}, "formation_energy_with_fermi_level_in_mid_gap_eV": 1.33, "growth_for_these_energies": {"favours_the_defect": "most", "chemical_potentials_from_elements_at_0_K_eV": {"F": -2.96, "O": -2.03}, "in_equilibrium_with": ["H₂ gas at 1000 K and 1 bar", "solid CaP₂O₆", "solid CaP₂O₄F₄ from our own calculations"]}}, "ground_state": {"method": "r²SCAN", "program": "our DFT code", "energy_above_hull_meV_per_atom": 0, "magnetic_order": "none"}, "notes_on_the_results": {"notes": ["Charges from +1 to −1 were calculated, in a supercell of 96 atoms whose images lie 10.9 Å apart. There, at one mean-value k-point, away from Γ, VASP relaxed 13 defect structures with PBEsol, and then, with r²SCAN, the best at each charge that the defect held. A relaxation stops, often at its first step in the second functional, once it is predicted to gain under 4 meV more in the first or 8 meV in the second, and that gain is counted. One that runs out of steps may have up to 50 meV left. The size correction (after Kumagai and Oba) uses a static permittivity of 5.0 to 7.0 by axis. Of three sites it is on the one that is lowest at a charge of +1, by 0.18 and 1.23 eV in PBEsol. Its other charges were started only there, and on another site its levels may differ. Of the four sites that O has, only three were calculated.", "Aligned by the mean electrostatic potential, HSE06's valence-band top lies 0.83 eV below r²SCAN's, and its conduction-band bottom 0.35 eV above r²SCAN's, whose gap is 6.52 eV with the supercell's settings. Unless it is said below, a deep level stays put while those edges move, so its depth changes by that edge's shift.", "The level (+1/−1) takes more than one electron at once (negative U), and there the charge 0 lies 0.64 eV higher.", "At a charge of +1, it has 1 P at 1.59 Å, where O had 1 P at 1.48 Å and 1 Ca at 2.24 Å (of which 1 Ca is now 2.45 Å away). At a charge of −1, it has 1 P at 1.93 Å and 1 Ca at 2.38 Å, where O had 1 P at 1.48 Å and 1 Ca at 2.24 Å, and lies 1.3 Å off the site.", "F₂, H₂ and O₂ are taken as no richer than at 1000 K and 1 bar, and all else is at 0 K. With the Fermi level less than 2.52 eV above the valence-band top, or less than 0.64 eV below the conduction-band bottom, its energy is below zero, so it would form until it had pushed the Fermi level back.", "Only the nearest neighbours are listed, so longer bonds may be left out. HSE06 often makes so wide a gap too narrow, by a few tenths of an eV or, in the widest, by over 2 eV, so levels may lie further from one edge or both than is given, and one just inside the true gap may be missed. The edges' error also passes into the formation energies of charged states, and of those with a shallow or localised carrier."], "on_the_method": {"known_error": "Twenty donors' levels were 0.15 eV from measured ones on average, but the seven deeper than 0.1 eV were 0.4 off and the worst 1.4; formation energies were 0.5 eV off for Schottky and Frenkel pairs, nearly all in halides, and a like calculation of neutral oxygen vacancies was 0.8 eV off."}}, "run_times": {"this_property": ["Our DFT code, r²SCAN single point (24 atoms, 30 k-points): 14 s on 4 vCPUs (AMD EPYC).", "Our DFT code, HSE06 single point with band energies (24 atoms, 18 k-points, bands at 1 k-point): 42 s on 16 vCPUs (AMD EPYC).", "Our DFT code, r²SCAN single point with band energies (24 atoms, 75 k-points, bands at 4 k-points): 4 s on 16 vCPUs (AMD EPYC).", "Our DFT code, r²SCAN DFPT Γ-point phonons, permittivity and Born charges with their ground state (24 atoms, 30 k-points, further k-points of its own for the field's response): 35 s on 16 vCPUs (AMD EPYC).", "pydefect, finite-size charge corrections, 12 runs: 2 to 4 s each on 4 vCPUs, summing to 30 s.", "Its runs, timed or not, include those on the perfect crystal, and any on an element, but not those behind its hull of competing phases."]}}